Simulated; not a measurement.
{"material": "amorphous Al₀.₉Hf₀.₁O₁.₅₅ on monolayer MoS₂", "family": "amorphous insulators on monolayer channels", "design": {"channel": "MoS2", "host": "Al", "guest": "Hf", "share": 0.1, "nitrogen": 0}, "what": "one periodic stack of amorphous Al₀.₉Hf₀.₁O₁.₅₅ and monolayer MoS₂, with two interfaces", "formula": "Al46Hf5Mo12H8O83S24", "method": "A stack is periodic, with one perfect trigonal prismatic sheet of 12 formula units between the two faces of a film of the insulator. The film was melted and quenched alone by the learned potential PET-MAD, with every mass set to 25 u, and four hydrogens on each face, which extra anions balance (two H₂O in an oxide). Restraints kept it within 21 Å, the anions apart, and each hydrogen on an anion near its face. That potential, with D3's dispersion, laid the sheet on the film and set the stack's height. Then r²SCAN+rVV10 relaxed its atoms for up to about eight steps at Γ, and r²SCAN at one other k-point lined up the sheet and the film's middle by the potentials at their atoms. The insulator's edges are medians over 6 cells of the glass alone, which PET-MAD quenched and r²SCAN relaxed. They are from PBE0 with 1/ε∞ of exact exchange, in one snapshot of PET-MAD's zero-point and 300 K vibrations. The sheet is cut from the 2H crystal, as r²SCAN+rVV10 relaxes that. Its edges are the free sheet's in HSE06, each moved as spin–orbit coupling moves r²SCAN's. The code is our DFT code, but for the crystal, the spin–orbit shifts and the glass's ε∞, which are VASP's.", "check_against_measurements": {"summary": "This method failed its check, against 20 barriers for holes by photoemission on MoS₂ and WS₂ of one or more layers. A change of insulator was 1.31 eV off (root mean square), where 0.5 was allowed and predicting no change gives 1.28. The values were 1.0 eV off, and the worst, one each of TiO₂ and ZnO, 2.5 eV. Three changes of channel on silica were 0.95 eV off, against 0.57. Six conduction edges by internal photoemission were from 0.4 eV too low to 1.4 eV too high. These figures are from before hydrogen was tethered to the anions in the melt. The channel's gap, which the barrier for electrons subtracts, is unchecked, as are the density, the permittivity and the bonds.", "properties": {}}, "caveats": ["The barriers rest on the dipoles of the film's faces, which the potential and the assumed amount of hydrogen set, and the standard errors leave that out. The potential feels no long-range field, and nothing keeps a film unpolarised. So a stack's barriers are for the film's middle, between faces whose own can differ by 2 eV. An insulator that is grown on a sheet may meet it quite differently, and its screening of the sheet's gap isn't included.", "A stack has a gap if r²SCAN gives it over 0.3 eV at its one k-point. The others are averaged in, and the mean is unsound if they are the majority.", "By our own rule, a cell is partly crystallised if its cations' strongest Bragg peak is over half a perfect crystal's. Glassy ones have 0.15 to 0.4 of it, and some lie between.", "The hybrid's gaps of these glasses can miss those of real films by about 2 eV either way. Silica's is 9.9 eV against a measured 8.9 (Afanas'ev and Stesmans, 2000).", "The quick quench leaves defects in some films, such as molecules of water, or silicon with under four anions."], "against_photoemission": "This very pair wasn't compared. In the check's Al₂O₃ on monolayer MoS₂, the insulator's conduction edge over the channel's valence edge is 0.31 eV above one group's measured value, and the barrier for holes is 0.61 eV below one group's measured value. In the check's Al₂O₃ on multilayer MoS₂, the barrier for holes is within 0.1 eV of the median of 2 series of measurements (whose values span 0.0 eV). This design may miss by another amount.", "this_stack": {"electron_barrier_ev": 2.57, "hole_barrier_ev": 2.448, "r2scan_gap_at_one_k_point_ev": 2.129}, "mean_of_all_stacks": {"electron_barrier_ev": 2.239, "hole_barrier_ev": 2.779, "percent_with_a_gap": 100.0}, "partly_crystallised": false, "strongest_bragg_peak_of_the_cations": 0.258, "closest_pair_across_without_hydrogen": {"atoms": "S–O", "angstrom": 3.08}, "hydrogens_on_no_anion": 0, "oxygens_with_two_or_more_hydrogens": 1, "quench_ps": 14.7, "structure_from_learned_potential": {"lattice_angstrom": [[11.0, 0.0, 0.0], [-5.5, 9.526, 0.0], [0.0, 0.0, 25.892]], "sites_fractional": [["Mo", 0.1676, 0.6614, 0.06], ["S", 0.8336, 0.3266, 0.0005], ["S", 0.8345, 0.3269, 0.1206], ["Mo", 0.335, 0.994, 0.0607], ["S", 0.0005, 0.6606, 0.0005], ["S", 0.0014, 0.6597, 0.1209], ["Mo", 0.1686, 0.1599, 0.0606], ["S", 0.8352, 0.8253, 0.0023], ["S", 0.8341, 0.8261, 0.121], ["Mo", 0.3356, 0.4939, 0.06], ["S", 0.001, 0.1591, 0.0005], ["S", 0.0011, 0.1605, 0.1202], ["Mo", 0.5019, 0.8274, 0.0603], ["S", 0.1679, 0.4937, 0.0001], ["S", 0.1672, 0.4946, 0.1191], ["Mo", 0.5023, 0.3267, 0.0605], ["S", 0.168, 0.9931, 0.0009], ["S", 0.169, 0.9942, 0.121], ["Mo", 0.6679, 0.6587, 0.0607], ["S", 0.3353, 0.3265, 0.0003], ["S", 0.3362, 0.3281, 0.1202], ["Mo", 0.8337, 0.9928, 0.0609], ["S", 0.5026, 0.6607, 0.0003], ["S", 0.5023, 0.6607, 0.1199], ["Mo", 0.6676, 0.1599, 0.0607], ["S", 0.3351, 0.8283, 0.0002], ["S", 0.3347, 0.8272, 0.1204], ["Mo", 0.8345, 0.4935, 0.0607], ["S", 0.5015, 0.1601, 0.0006], ["S", 0.5015, 0.1604, 0.1208], ["Mo", 0.0023, 0.8265, 0.0613], ["S", 0.6684, 0.493, 0.0006], ["S", 0.6682, 0.4931, 0.1208], ["Mo", 0.0002, 0.3263, 0.06], ["S", 0.6688, 0.9941, 0.0005], ["S", 0.6672, 0.9937, 0.121], ["O", 0.5221, 0.2339, 0.4059], ["O", 0.5641, 0.2767, 0.4972], ["Al", 0.402, 0.8248, 0.468], ["O", 0.0627, 0.1486, 0.7101], ["Al", 0.4236, 0.5566, 0.4475], ["O", 0.6262, 0.1045, 0.6517], ["O", 0.5126, 0.531, 0.6415], ["O", 0.1393, 0.1248, 0.4009], ["O", 0.0472, 0.8863, 0.482], ["Al", 0.2751, 0.6991, 0.8221], ["O", 0.4169, 0.7739, 0.3043], ["O", 0.9121, 0.5338, 0.8147], ["O", 0.8798, 0.6468, 0.2951], ["Al", 0.7412, 0.216, 0.2833], ["Al", 0.6085, 0.4105, 0.4283], ["O", 0.2727, 0.7358, 0.5148], ["Al", 0.4418, 0.1209, 0.4611], ["O", 0.0229, 0.9101, 0.6598], ["O", 0.1197, 0.7046, 0.3538], ["Al", 0.5195, 0.1976, 0.3391], ["Al", 0.2676, 0.5751, 0.5294], ["Al", 0.0998, 0.6707, 0.5622], ["O", 0.9632, 0.0257, 0.7918], ["O", 0.1627, 0.5119, 0.305], ["O", 0.7428, 0.2591, 0.5573], ["O", 0.1625, 0.8593, 0.5699], ["O", 0.2614, 0.4906, 0.4733], ["Al", 0.3962, 0.3815, 0.7561], ["Al", 0.1518, 0.9923, 0.5384], ["Al", 0.273, 0.8916, 0.7531], ["Al", 0.3251, 0.6368, 0.7148], ["O", 0.9151, 0.3045, 0.2716], ["O", 0.8674, 0.4412, 0.3647], ["O", 0.9994, 0.7034, 0.738], ["Al", 0.6477, 0.4916, 0.6276], ["O", 0.3778, 0.2542, 0.3283], ["Al", 0.6688, 0.8188, 0.739], ["Al", 0.7335, 0.274, 0.6248], ["O", 0.6425, 0.0479, 0.2602], ["Hf", 0.7236, 0.9106, 0.4351], ["O", 0.5927, 0.3108, 0.6433], ["O", 0.4231, 0.7396, 0.8578], ["O", 0.3379, 0.6056, 0.2209], ["Al", 0.1518, 0.8668, 0.638], ["O", 0.6708, 0.8286, 0.8076], ["O", 0.6273, 0.4825, 0.3636], ["Al", 0.0808, 0.335, 0.2784], ["O", 0.653, 0.3205, 0.2924], ["Al", 0.8162, 0.9468, 0.5665], ["O", 0.5198, 0.7398, 0.7013], ["O", 0.4126, 0.5969, 0.5665], ["O", 0.7563, 0.0014, 0.7195], ["O", 0.7963, 0.7881, 0.4338], ["O", 0.0284, 0.3603, 0.3887], ["O", 0.4393, 0.0595, 0.7533], ["Al", 0.5052, 0.381, 0.5271], ["O", 0.9823, 0.2885, 0.7751], ["O", 0.3399, 0.2259, 0.72], ["Hf", 0.77, 0.5608, 0.7562], ["O", 0.8658, 0.1042, 0.4074], ["O", 0.241, 0.276, 0.8005], ["Al", 0.9423, 0.5464, 0.6783], ["O", 0.2911, 0.9139, 0.6829], ["Al", 0.918, 0.1203, 0.7486], ["Al", 0.1972, 0.1218, 0.3335], ["O", 0.8523, 0.9546, 0.8935], ["O", 0.7927, 0.7849, 0.5468], ["O", 0.3181, 0.4877, 0.7469], ["O", 0.52, 0.0131, 0.4799], ["Al", 0.0574, 0.7619, 0.2975], ["O", 0.7928, 0.7651, 0.7317], ["Al", 0.0153, 0.7158, 0.8124], ["O", 0.2638, 0.09, 0.6263], ["O", 0.8759, 0.0735, 0.6213], ["O", 0.6719, 0.4833, 0.5595], ["O", 0.3643, 0.3211, 0.5663], ["O", 0.1479, 0.5202, 0.8161], ["Al", 0.699, 0.135, 0.5064], ["Al", 0.4972, 0.6916, 0.6297], ["Al", 0.2621, 0.6728, 0.2679], ["O", 0.3075, 0.6091, 0.6484], ["Al", 0.5618, 0.9639, 0.3163], ["Al", 0.1681, 0.0182, 0.4423], ["O", 0.4223, 0.5541, 0.3766], ["O", 0.0989, 0.5202, 0.7103], ["Al", 0.1135, 0.4714, 0.638], ["Al", 0.4469, 0.7261, 0.3658], ["O", 0.1772, 0.3475, 0.2229], ["Al", 0.0524, 0.517, 0.3558], ["O", 0.788, 0.571, 0.6715], ["O", 0.5157, 0.7476, 0.4585], ["O", 0.0315, 0.0409, 0.5612], ["O", 0.6923, 0.1624, 0.3518], ["Al", 0.8311, 0.2695, 0.3971], ["O", 0.5024, 0.4605, 0.4657], ["Hf", 0.8579, 0.7105, 0.4938], ["Al", 0.8484, 0.8876, 0.8342], ["O", 0.4283, 0.0107, 0.3311], ["Al", 0.9779, 0.4518, 0.7707], ["O", 0.0977, 0.2099, 0.3192], ["Al", 0.1698, 0.3873, 0.7887], ["O", 0.3278, 0.7605, 0.7582], ["Al", 0.9766, 0.8493, 0.7224], ["Al", 0.7676, 0.4905, 0.3241], ["O", 0.7899, 0.2772, 0.4629], ["Al", 0.4671, 0.4476, 0.3343], ["O", 0.1949, 0.8052, 0.8236], ["O", 0.1248, 0.521, 0.5711], ["Al", 0.7761, 0.411, 0.5131], ["Al", 0.1615, 0.1228, 0.7605], ["O", 0.2859, 0.1063, 0.4952], ["O", 0.9124, 0.393, 0.6397], ["O", 0.6162, 0.8789, 0.3666], ["Al", 0.3501, 0.4386, 0.6042], ["O", 0.1492, 0.9431, 0.3245], ["O", 0.2934, 0.9816, 0.4192], ["O", 0.5704, 0.4608, 0.771], ["O", 0.8811, 0.7494, 0.8239], ["O", 0.4853, 0.5205, 0.2734], ["O", 0.3484, 0.7843, 0.4026], ["O", 0.1447, 0.9571, 0.7577], ["O", 0.1736, 0.3409, 0.629], ["Hf", 0.089, 0.1252, 0.6323], ["O", 0.7572, 0.0099, 0.511], ["O", 0.6412, 0.8588, 0.6116], ["Hf", 0.4241, 0.1332, 0.6749], ["O", 0.0677, 0.6753, 0.634], ["Al", 0.7102, 0.0062, 0.6531], ["O", 0.1655, 0.7488, 0.2514], ["Al", 0.0376, 0.2054, 0.3849], ["O", 0.8304, 0.4221, 0.7315], ["O", 0.9388, 0.5891, 0.5284], ["O", 0.7668, 0.5141, 0.4591], ["Al", 0.2756, 0.8773, 0.365], ["H", 0.5048, 0.4734, 0.2461], ["H", 0.4128, 0.5967, 0.2399], ["H", 0.1272, 0.2878, 0.1942], ["H", 0.2696, 0.5007, 0.2132], ["H", 0.8445, 0.9037, 0.9246], ["H", 0.4818, 0.1223, 0.7818], ["H", 0.5883, 0.8055, 0.8297], ["H", 0.4247, 0.7251, 0.8943]]}, "structure_after_r2scan": {"lattice_angstrom": [[11.0, 0.0, 0.0], [-5.5, 9.526, 0.0], [0.0, 0.0, 25.892]], "sites_fractional": [["Mo", 0.177, 0.6502, 0.0587], ["S", 0.8429, 0.3157, 0.9988], ["S", 0.844, 0.316, 0.1197], ["Mo", 0.344, 0.983, 0.0595], ["S", 0.01, 0.6499, 0.9988], ["S", 0.011, 0.649, 0.1199], ["Mo", 0.1772, 0.1494, 0.0594], ["S", 0.8439, 0.8147, 0.0006], ["S", 0.8434, 0.8153, 0.1202], ["Mo", 0.3438, 0.4829, 0.0589], ["S", 0.0099, 0.1485, 0.9991], ["S", 0.0103, 0.15, 0.1195], ["Mo", 0.5108, 0.8163, 0.0595], ["S", 0.177, 0.483, 0.9983], ["S", 0.176, 0.4836, 0.118], ["Mo", 0.5106, 0.3158, 0.0593], ["S", 0.1769, 0.9826, 0.9993], ["S", 0.1778, 0.9832, 0.1201], ["Mo", 0.6766, 0.6483, 0.0596], ["S", 0.3437, 0.3156, 0.9989], ["S", 0.3444, 0.3168, 0.1195], ["Mo", 0.8431, 0.9825, 0.0598], ["S", 0.5111, 0.6499, 0.9989], ["S", 0.5105, 0.6489, 0.1194], ["Mo", 0.677, 0.149, 0.0595], ["S", 0.3447, 0.8171, 0.9988], ["S", 0.3435, 0.816, 0.1196], ["Mo", 0.844, 0.4828, 0.0594], ["S", 0.5106, 0.1492, 0.9991], ["S", 0.5106, 0.1493, 0.1199], ["Mo", 0.0112, 0.816, 0.06], ["S", 0.6771, 0.4823, 0.9991], ["S", 0.6772, 0.482, 0.1199], ["Mo", 0.0098, 0.3159, 0.0587], ["S", 0.6773, 0.9827, 0.9992], ["S", 0.6766, 0.9825, 0.1202], ["O", 0.5202, 0.2371, 0.4062], ["O", 0.5619, 0.2796, 0.4978], ["Al", 0.3997, 0.8281, 0.468], ["O", 0.0612, 0.1522, 0.7105], ["Al", 0.4208, 0.5591, 0.448], ["O", 0.6236, 0.1069, 0.6518], ["O", 0.5096, 0.5339, 0.6423], ["O", 0.1367, 0.1268, 0.4014], ["O", 0.0452, 0.8892, 0.4828], ["Al", 0.2735, 0.7031, 0.8229], ["O", 0.4148, 0.776, 0.3041], ["O", 0.9115, 0.5368, 0.8151], ["O", 0.8772, 0.6492, 0.2954], ["Al", 0.7389, 0.219, 0.2837], ["Al", 0.6057, 0.4136, 0.4284], ["O", 0.271, 0.7394, 0.5149], ["Al", 0.44, 0.1242, 0.4615], ["O", 0.0201, 0.9135, 0.6608], ["O", 0.1178, 0.7068, 0.354], ["Al", 0.5178, 0.1998, 0.3396], ["Al", 0.265, 0.5784, 0.5295], ["Al", 0.0966, 0.6731, 0.5629], ["O", 0.9594, 0.0262, 0.7919], ["O", 0.1609, 0.5145, 0.3045], ["O", 0.7407, 0.262, 0.5576], ["O", 0.1587, 0.8611, 0.5703], ["O", 0.2584, 0.4938, 0.4734], ["Al", 0.3951, 0.3859, 0.7556], ["Al", 0.1511, 0.9967, 0.5394], ["Al", 0.2713, 0.8952, 0.7536], ["Al", 0.3227, 0.6405, 0.7153], ["O", 0.913, 0.306, 0.2725], ["O", 0.8654, 0.4443, 0.3649], ["O", 0.997, 0.7077, 0.7388], ["Al", 0.6453, 0.4953, 0.6283], ["O", 0.3754, 0.2567, 0.3291], ["Al", 0.6664, 0.822, 0.7394], ["Al", 0.7314, 0.277, 0.6251], ["O", 0.6391, 0.0517, 0.2602], ["Hf", 0.7204, 0.9123, 0.4356], ["O", 0.5902, 0.3138, 0.6433], ["O", 0.4224, 0.7459, 0.8586], ["O", 0.3346, 0.6091, 0.2198], ["Al", 0.1484, 0.8696, 0.6384], ["O", 0.6681, 0.8316, 0.8081], ["O", 0.6244, 0.4854, 0.3638], ["Al", 0.079, 0.3368, 0.2786], ["O", 0.6507, 0.3234, 0.2929], ["Al", 0.8156, 0.9506, 0.5665], ["O", 0.5178, 0.7435, 0.7017], ["O", 0.4091, 0.599, 0.567], ["O", 0.7548, 0.0043, 0.7196], ["O", 0.7933, 0.7905, 0.4343], ["O", 0.0265, 0.3627, 0.3884], ["O", 0.4374, 0.0629, 0.7532], ["Al", 0.5025, 0.3834, 0.5277], ["O", 0.981, 0.2913, 0.7758], ["O", 0.3386, 0.2303, 0.719], ["Hf", 0.7686, 0.5643, 0.7572], ["O", 0.8629, 0.1066, 0.4077], ["O", 0.2406, 0.2796, 0.8001], ["Al", 0.9392, 0.5492, 0.679], ["O", 0.2878, 0.9164, 0.6832], ["Al", 0.9163, 0.1228, 0.7492], ["Al", 0.1947, 0.1241, 0.3341], ["O", 0.8515, 0.9532, 0.8944], ["O", 0.7929, 0.7886, 0.5476], ["O", 0.3166, 0.4919, 0.7474], ["O", 0.5185, 0.0163, 0.4797], ["Al", 0.0549, 0.7652, 0.2978], ["O", 0.79, 0.768, 0.7323], ["Al", 0.0131, 0.7185, 0.8132], ["O", 0.2601, 0.0903, 0.6256], ["O", 0.8736, 0.0756, 0.6217], ["O", 0.669, 0.4866, 0.5601], ["O", 0.362, 0.3235, 0.5673], ["O", 0.1479, 0.5234, 0.8168], ["Al", 0.6978, 0.1383, 0.5066], ["Al", 0.4944, 0.6949, 0.6301], ["Al", 0.2598, 0.6761, 0.2679], ["O", 0.3049, 0.6136, 0.649], ["Al", 0.5596, 0.9664, 0.3163], ["Al", 0.1659, 0.0202, 0.4429], ["O", 0.4202, 0.5572, 0.3769], ["O", 0.0965, 0.5238, 0.7109], ["Al", 0.1116, 0.4758, 0.6387], ["Al", 0.4447, 0.729, 0.3658], ["O", 0.1739, 0.3485, 0.2228], ["Al", 0.0503, 0.5192, 0.3555], ["O", 0.785, 0.5735, 0.6724], ["O", 0.5131, 0.7501, 0.4588], ["O", 0.0296, 0.0447, 0.5613], ["O", 0.6897, 0.165, 0.352], ["Al", 0.8293, 0.2723, 0.3971], ["O", 0.4986, 0.462, 0.466], ["Hf", 0.856, 0.7131, 0.4945], ["Al", 0.8453, 0.8887, 0.8342], ["O", 0.4262, 0.0132, 0.3315], ["Al", 0.976, 0.4545, 0.7711], ["O", 0.0955, 0.2119, 0.3195], ["Al", 0.1685, 0.3905, 0.7892], ["O", 0.326, 0.7642, 0.7589], ["Al", 0.9742, 0.8539, 0.7237], ["Al", 0.765, 0.4932, 0.3244], ["O", 0.7879, 0.2804, 0.4629], ["Al", 0.4638, 0.4499, 0.3346], ["O", 0.1925, 0.8084, 0.8239], ["O", 0.123, 0.5246, 0.5716], ["Al", 0.7733, 0.413, 0.5131], ["Al", 0.1625, 0.1276, 0.7599], ["O", 0.2842, 0.1095, 0.4956], ["O", 0.9099, 0.3964, 0.6401], ["O", 0.6141, 0.8818, 0.3666], ["Al", 0.3477, 0.4412, 0.605], ["O", 0.1474, 0.9457, 0.325], ["O", 0.2915, 0.9845, 0.4196], ["O", 0.5687, 0.4651, 0.7713], ["O", 0.877, 0.7499, 0.8241], ["O", 0.4797, 0.5207, 0.2734], ["O", 0.347, 0.7878, 0.4025], ["O", 0.1439, 0.9617, 0.7583], ["O", 0.1714, 0.3443, 0.6302], ["Hf", 0.0875, 0.1284, 0.6324], ["O", 0.755, 0.0123, 0.511], ["O", 0.6374, 0.8613, 0.6113], ["Hf", 0.4217, 0.1351, 0.6744], ["O", 0.0641, 0.6778, 0.6345], ["Al", 0.707, 0.0076, 0.6532], ["O", 0.1623, 0.751, 0.2516], ["Al", 0.0346, 0.207, 0.3852], ["O", 0.8285, 0.4253, 0.7321], ["O", 0.9363, 0.5911, 0.5286], ["O", 0.7637, 0.517, 0.4593], ["Al", 0.2732, 0.8803, 0.3653], ["H", 0.4911, 0.4673, 0.2463], ["H", 0.4105, 0.6022, 0.2386], ["H", 0.1262, 0.2829, 0.1953], ["H", 0.2678, 0.5049, 0.2119], ["H", 0.8439, 0.8999, 0.9247], ["H", 0.4833, 0.1253, 0.7816], ["H", 0.5858, 0.8092, 0.8302], ["H", 0.4245, 0.7323, 0.8951]]}, "definitions": "The barrier for holes is the channel's valence edge less the insulator's, and that for electrons is the insulator's conduction edge less the channel's. By our own rule, the glass's valence edge passes over one filled level for every 20 anions, which in oxides usually puts it 0.2 to 0.7 eV under the highest, and with nitrogen can put it further. Its conduction edge passes over up to as many empty levels that are spread over fewer than ten atoms.", "run_times": ["r²SCAN and HSE06 on the channel in our DFT code, 2 runs (3 to 12 atoms): 8 to 30 s each on 16 vCPUs (AMD EPYC, Intel Xeon).", "melt, quench and vibrations of the glass with PET-MAD, 6 runs (120 atoms): 1,011 to 3,952 s each on 4 vCPUs (AMD EPYC, Intel Xeon).", "r²SCAN relaxation of the glass in our DFT code, 6 runs (120 atoms): 106 to 282 s each on 16 vCPUs (AMD EPYC, Intel Xeon).", "levels of the glass in our DFT code, once with HSE06 and twice with dielectric-dependent PBE0, 6 runs (120 atoms): 231 to 403 s each on 16 vCPUs (AMD EPYC, Intel Xeon).", "melt and quench of the film with PET-MAD, 16 runs (142 atoms): 1,057 to 2,315 s each on 4 vCPUs (AMD EPYC, Intel Xeon).", "relaxation of the sheet on the film with PET-MAD and D3, 16 runs (178 atoms): 327 to 498 s each on 4 vCPUs (Intel Xeon).", "r²SCAN+rVV10 relaxation of the stack in our DFT code, 16 runs (178 atoms): 44 to 148 s each on 16 vCPUs (AMD EPYC, Intel Xeon)."]}